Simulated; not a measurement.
{"formula": "Mg3MoN4", "space_group": "C2/m", "property": "elastic stiffness", "method": {"name": "r²SCAN, from the stresses under strains of about 1% with the atoms relaxed, at 0 K", "program": "dft", "known_error": "In our tests of r²SCAN on semiconductors and insulators without moments, the bulk modulus was typically 6% from the measured one (167 crystals), and the shear modulus 4%, mostly too high (57)."}, "notes": ["The constants are the independent ones, in Voigt's notation, with x along a and y in the plane of a and b.", "The first three moduli are a polycrystal's, as Hill's means of Reuss's and Voigt's bounds, and they give the sound speeds and the Debye temperature. The hydrostatic bulk modulus is a single crystal's, in the limit of zero pressure. The minimum conductivity is Cahill's estimate of what vibrations alone would carry in the same solid fully disordered, at high temperature, and isn't the crystal's.", "An elastically stable crystal can still have unstable vibrations.", "The remaining notes are on the crystal's structure and ground state.", "The gap in r²SCAN is typically 20 to 30% too narrow, by our tests."], "caution": "The crystal's structure or ground state is in some doubt; see the notes after the results.", "values": {"bulk_modulus_GPa": 113, "shear_modulus_GPa": 62.0, "young_modulus_GPa": 157, "poisson_ratio": 0.27, "elastically_stable": true, "elastic_constants_GPa": {"C11": 118, "C12": 69.1, "C13": 83.4, "C22": 220, "C23": 129, "C33": 225, "C44": 46.9, "C55": 97.5, "C66": 106, "C15": 26.1, "C25": -1.6, "C35": 5.4, "C46": -3.5}, "density_g_per_cm3": 3.83, "hydrostatic_bulk_modulus_GPa": 101, "bulk_modulus_bounds_GPa": [101, 125], "shear_modulus_bounds_GPa": [55.1, 69.0], "universal_anisotropy_index": 1.5, "bulk_over_shear_modulus": 1.83, "young_moduli_along_x_y_z_GPa": [77.9, 139, 130], "linear_compressibilities_along_x_y_z_per_TPa": [7.32, 1.8, 0.75], "longitudinal_sound_speed_km_per_s": 7.15, "transverse_sound_speed_km_per_s": 4.02, "mean_sound_speed_km_per_s": 4.48, "debye_temperature_K": 579, "minimum_lattice_thermal_conductivity_W_per_m_K": 1.6}, "structure": {"cell": {"a": 9.08, "b": 7.12, "c": 6.028, "beta": 90.48}, "sites": [["Mg", "4i", 0.1138, 0, 0.3238], ["Mg", "8j", 0.1175, 0.2678, 0.8317], ["Mo", "4i", 0.3316, 0, 0.6696], ["N", "4i", 0.1247, 0, 0.682], ["N", "4i", 0.3568, 0, 0.3663], ["N", "8j", 0.1234, 0.2755, 0.18]], "relaxed_in": "r²SCAN", "starting_structure": "a calculated one from the Materials Project"}, "ground_state": {"method": "r²SCAN", "program": "dft", "energy_above_hull_meV_per_atom": 30, "magnetic_order": "none"}, "notes_on_the_results": {"notes": ["The remaining notes are on the crystal's structure and ground state.", "The crystal lies 30 meV per atom above another structure of this formula, one from the Materials Project in space group Pmn2_1."]}, "run_times": {"this_property": ["r²SCAN relaxation in a fixed cell for the elastic constants, 9 runs (16 atoms, 96 k-points): from 9 s (3 steps) to 18 s (4 steps) on 16 vCPUs (AMD EPYC), summing to 2.0 min."]}}